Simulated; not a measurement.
{"material": "amorphous Si₈₁N₁₂O₇ at 2.475 g/cm³", "nominal_atomic_percent": {"N": 12.0, "O": 7.0, "Si": 81.0}, "how_its_cells_were_made": "Learned potentials (NEPs) cooled 6 melts of about 100 atoms (starting temperature 2700 to 2900 K) at 4.7 to 5.1 K/ps, at the stated density. Of several coolings of each, the amorphous one of lowest energy was annealed by the learned potential PET-MAD. The amorphous ones were 5 from NEP89 and 1 from the NEP fitted to PBEsol. VASP, in r²SCAN+rVV10 without spin, then relaxed each glass's atoms at 0 K. Springs hindered gas molecules from forming while it was hot. The density is an input. So fast a quench leaves far more dangling bonds than a real film has, and the composition may really crystallise or unmix.", "cell": "Number 6 of 6. One cell's values scatter about the glass's.", "atoms_in_the_cell": {"N": 12, "O": 7, "Si": 81}, "structure": {"method": "A learned potential's quench, last relaxed in r²SCAN+rVV10 by our DFT code.", "cubic_cell_side_angstrom": 11.968, "positions_angstrom": {"N": [[4.16, 2.04, 9.0], [1.73, 3.11, 8.19], [7.98, 3.87, 3.3], [7.71, 3.93, 6.17], [8.62, 6.59, 6.47], [11.24, 6.53, 5.13], [5.33, 7.15, 2.28], [9.48, 6.15, 3.09], [5.87, 5.94, 7.0], [10.18, 4.29, 5.26], [7.79, 9.5, 7.02], [6.8, 6.09, 4.41]], "O": [[2.61, 10.91, 3.31], [1.9, 1.3, 2.57], [4.4, 0.95, 1.78], [0.31, 11.26, 1.91], [3.51, 3.34, 2.57], [0.59, 0.15, 4.45], [2.68, 2.27, 0.32]], "Si": [[9.7, 9.22, 4.47], [8.4, 11.09, 7.47], [4.65, 4.68, 7.13], [2.7, 3.94, 3.91], [3.06, 2.11, 7.6], [8.18, 11.24, 9.95], [10.19, 2.22, 8.08], [2.34, 9.83, 6.56], [8.86, 11.02, 1.54], [5.57, 11.76, 1.66], [7.48, 0.95, 1.02], [1.18, 2.6, 9.79], [5.27, 9.31, 4.73], [4.09, 2.93, 5.62], [2.27, 3.7, 11.54], [11.78, 8.15, 4.83], [1.37, 9.04, 11.58], [11.33, 0.22, 8.82], [4.95, 3.59, 9.2], [7.94, 2.76, 7.51], [9.55, 1.34, 4.04], [11.18, 9.1, 10.64], [3.14, 7.93, 7.75], [7.92, 8.71, 0.9], [10.91, 8.26, 8.33], [4.53, 6.98, 11.05], [1.18, 5.24, 1.0], [10.83, 3.09, 10.13], [11.39, 3.13, 6.19], [10.19, 5.83, 6.34], [8.56, 11.21, 3.81], [6.89, 1.09, 10.7], [6.04, 9.42, 6.93], [2.96, 8.42, 9.99], [9.44, 7.86, 2.58], [2.71, 5.89, 6.69], [7.84, 4.2, 11.54], [8.99, 8.32, 6.63], [1.6, 0.21, 9.57], [10.76, 2.2, 2.12], [6.18, 11.24, 3.82], [7.83, 5.58, 3.07], [7.17, 3.15, 9.62], [6.81, 2.72, 2.62], [6.64, 6.45, 1.3], [1.76, 7.86, 3.58], [5.39, 7.05, 3.99], [10.31, 5.35, 9.98], [0.12, 9.4, 6.75], [5.47, 7.42, 7.85], [8.66, 3.36, 4.82], [10.08, 7.74, 0.27], [1.33, 11.85, 3.04], [10.71, 11.25, 6.84], [5.92, 4.23, 0.87], [4.71, 0.54, 9.84], [2.87, 11.8, 7.58], [2.99, 9.67, 4.33], [4.86, 10.03, 0.29], [10.97, 0.0, 1.12], [11.49, 5.99, 8.21], [6.86, 0.83, 6.74], [11.02, 5.59, 0.18], [9.93, 3.47, 0.33], [4.3, 4.67, 11.14], [6.5, 7.45, 9.95], [10.83, 5.38, 3.91], [3.17, 6.19, 4.45], [0.45, 3.98, 2.88], [5.22, 11.46, 7.82], [7.23, 5.64, 6.03], [5.85, 1.5, 4.66], [6.81, 9.53, 10.93], [1.94, 7.49, 1.3], [3.17, 1.95, 1.81], [1.02, 4.42, 7.28], [11.4, 0.92, 5.33], [10.42, 11.33, 10.78], [3.09, 10.7, 10.8], [4.26, 7.91, 1.17], [8.36, 6.37, 10.93]]}}, "density": {"method": "It's an input.", "g_per_cm3": 2.48}, "pressure": {"method": "The static pressure at that density, in r²SCAN+rVV10 by our DFT code.", "known_error": "It was within 1.5 GPa of VASP's in 19 films. It depends on the quench, and isn't a prediction of a deposited film's stress.", "gpa": 0.9}, "thermal_conductivity": {"method": "Calculated by the harmonic theory of Allen and Feldman, in r²SCAN+rVV10 without spin, by our plane-wave PAW DFT code. That relaxed the cell's atoms again at its volume, to 0.003 eV/Å, and found its force constants by perturbation theory, at 500 eV and the k-point (¼, ¼, ¼). They were interpolated to 4×4×4 wavevectors, with the long-ranged forces of the Born charges. A mode's diffusivity sums its couplings to the others by the heat flux, and we gave that sum's delta function a Gaussian's standard deviation of 1.2 meV, which is four spacings of the lower half of the modes. The modes have Bose–Einstein statistics, and the structure is frozen at every temperature. Anharmonicity, the long free paths of sound waves, any electrons' heat and a film's interfaces are left out.", "known_error": "It failed its check, and can read far too low. For 17 films of silicon nitride, silicon and carbon at room temperature, it gave a median 0.7 of the measured value, and 0.4 to 1.0 for eight in ten. It told them apart no better than one constant does. Hydrogenated silicon came out at a third of the measured value, and a bulk diamond-like carbon at under a tenth. Three carbon films read 0.8 to 1.5 at room temperature, and 0.4 to 0.9 at 100 K.", "cautions": ["Some of these results are doubtful; see the notes after them."], "at_300_k_w_per_m_k": 0.77, "along_x_y_and_z_at_300_k_w_per_m_k": [0.755, 0.838, 0.717], "by_temperature_w_per_m_k": {"100 K": 0.441, "150 K": 0.594, "200 K": 0.683, "250 K": 0.736, "300 K": 0.77, "400 K": 0.808, "500 K": 0.827, "600 K": 0.838}, "notes_on_the_results": {"cautions": ["In this cell, halving or doubling the Gaussian changes the value at 100 K by 12%."]}}, "dielectric_response": {"method": "Perturbation theory in r²SCAN+rVV10 by our DFT code, on a shifted 2×2×2 mesh, with the ions' part from the harmonic modes at Γ. One soft mode can dominate that part in a cell.", "known_error": "These weren't checked against measurements, and defect levels in a quenched cell's gap can inflate them. In 16 cells the electronic constant was a median 7% above that of a method in VASP, and the static one 11%.", "electronic_dielectric_constant": 16.8, "static_dielectric_constant": 21.4, "mean_born_charges_e": {"N": -3.6, "O": -2.57, "Si": 0.75}}, "run_times": ["r²SCAN+rVV10 relaxation, perturbation theory with a field and Allen–Feldman sums in our DFT code (100 atoms): 913 s on 16 vCPUs (AMD EPYC)."]}